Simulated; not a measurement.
{"formula": "Sr2Si2Se5", "space_group": "P2_1/c", "property": "point defect", "of": {"defect": "Cl on Se's site", "site": ["Se", "4e", 0.3311, 0.5086, 0.2872]}, "method": {"name": "DD-RSH-CAM supercell at one k-point, with the atoms held where r²SCAN+rVV10 left them after a search in PBEsol, and corrected for its size", "program": "VASP 6.6.1, with our DFT code for the band gap and the permittivities, and pydefect 0.10.1 for the correction", "known_error": "Seventeen donors' levels were 0.19 eV from measured ones on average, but the six deeper than 0.1 eV were 0.4 off and the worst 1.7."}, "notes": ["VASP then ran DD-RSH-CAM on four of the defect's structures and on the perfect cell, with the atoms held. Those are the states that were stable in r²SCAN or might become so, and the hybrid hasn't tested any other charge. The valence-band top is the perfect cell's highest level, moved by r²SCAN's step from its k-point to the true top, and the gap of 3.3 eV is DD-RSH-CAM's by our DFT code. DD-RSH-CAM's share of exact exchange falls from 100% at short range to 16% at long range, which is the inverse of the crystal's electronic permittivity, and is half way between at 0.4 Å.", "Only the nearest neighbours are listed, so longer bonds may be left out.", "The remaining notes are on the crystal's structure and ground state.", "The gap in r²SCAN+rVV10 is typically 20 to 30% too narrow, by our tests."], "values": {"host_band_gap_eV": 3.26, "stable_charges": [1, -1], "transition_levels": [{"charges": "+1/-1", "above_valence_band_eV": 2.74, "below_conduction_band_eV": 0.52}]}, "structure": {"cell": {"a": 8.367, "b": 12.18, "c": 12.033, "beta": 130.97}, "sites": [["Sr", "4e", 0.0165, 0.1614, 0.4681], ["Sr", "4e", 0.4546, 0.6987, 0.521], ["Si", "4e", 0.161, 0.0507, 0.1583], ["Si", "4e", 0.49, 0.0174, 0.6911], ["Se", "4e", 0.0735, 0.2001, 0.2193], ["Se", "4e", 0.0937, 0.0845, 0.9386], ["Se", "4e", 0.2602, 0.5557, 0.9646], ["Se", "4e", 0.3311, 0.5086, 0.2872], ["Se", "4e", 0.4732, 0.7055, 0.7935]], "relaxed_in": "r²SCAN+rVV10", "starting_structure": "a guess, made by putting other elements into another crystal's structure, and relaxing or resizing it with learned potentials"}, "ground_state": {"method": "r²SCAN+rVV10", "program": "our DFT code", "energy_above_hull_meV_per_atom": 0, "magnetic_order": "none"}, "notes_on_the_results": {"notes": ["Charges from +1 to −1 were calculated, in a supercell of 72 atoms whose images lie 12.0 Å apart. There, at one mean-value k-point, away from Γ, VASP relaxed 13 defect structures with PBEsol, and then, with r²SCAN+rVV10, the best at each charge that the defect held. A relaxation stops, often at its first step in the second functional, once it is predicted to gain under 4 meV more in the first or 8 meV in the second, and that gain is counted. One that runs out of steps may have up to 50 meV left. The size correction (after Kumagai and Oba) uses a static permittivity of 10.3 to 12.6 by axis. Of three sites it is on the one that is lowest at a charge of +1, by 0.16 and 0.45 eV in PBEsol. Its other charges were started only there, and on another site its levels may differ. Of the five sites that Se has, only three were calculated.", "As the Fermi level rises through the gap, the defect's charge goes from +1 to −1. (+1/−1) lies 2.74 eV above the valence-band top and 0.52 eV below the conduction-band bottom. It takes more than one electron at once (negative U), and there the charge 0 lies 0.12 eV higher.", "Counting from the valence-band top, the study from r²SCAN+rVV10's energies, in HSE06's gap of 2.8 eV, has (+1/0) at 2.33 eV; (0/−1) at 2.42 eV. That puts (+1/0) 0.52 eV and (0/−1) 0.42 eV below HSE06's conduction-band bottom. That study's energy at a charge of 0 isn't plain r²SCAN's, whose self-interaction tends to spread a carrier. The trapped electron's energy is taken from its orbital, as calculated in the same structure without that carrier. Not all of that study's levels are settled.", "At a charge of +1, it has 3 Sr at 2.95 to 2.98 Å, 2 Se at 3.54 Å and 1 Si at 3.57 Å, where Se had 1 Si at 2.28 Å, 2 Sr at 3.09 Å and 2 Se at 3.66 Å, and lies 0.3 Å off the site, and one Si atom has moved 1.0 Å away from the defect's site. At a charge of −1, it has 3 Sr at 2.95 to 2.98 Å, 1 Si at 3.05 Å and 3 Se at 3.27 to 3.56 Å, where Se had 1 Si at 2.28 Å and 2 Sr at 3.09 Å, and lies 0.7 Å off the site.", "With self-interaction taken out, the study in r²SCAN traps an electron 0.52 eV from the conduction-band bottom, at a charge of 0. Methods can differ by half an eV or more on such a carrier, even on one structure."]}, "run_times": {"this_property": ["Our DFT code, r²SCAN DFPT permittivity and Born charges with their ground state (36 atoms, 24 k-points, further k-points of its own for the field's response): 3.1 min on 16 vCPUs (Intel Xeon).", "Our DFT code, RPA@r²SCAN dielectric matrix at one q-point with its ground state (36 atoms, 1 k-point, 3,862 empty bands, 100 eV screening cutoff): 6.3 min on 16 vCPUs (Intel Xeon).", "Our DFT code, DD-RSH-CAM single point (36 atoms, 8 k-points): 5.1 min on 32 vCPUs (Intel Xeon).", "Our DFT code, DD-RSH-CAM's screened stand-in single point with band energies (36 atoms, 8 k-points, bands at 6 k-points): 10 min on 32 vCPUs (Intel Xeon).", "Our DFT code, r²SCAN single point (36 atoms, 12 k-points): 27 s on 4 vCPUs (AMD EPYC).", "Our DFT code, r²SCAN single point (36 atoms, 54 k-points): 24 s on 16 vCPUs (AMD EPYC).", "Our DFT code, r²SCAN single point with band energies, 4 runs (36 atoms): from 17 s (12 k-points, bands at 15 k-points) to 50 s (12 k-points, bands at 55 k-points) on 16 vCPUs, summing to 2.3 min.", "Our DFT code, HSE06 single point with band energies (36 atoms, 8 k-points, bands at 6 k-points): 12 min on 32 vCPUs (Intel Xeon).", "Our DFT code, r²SCAN DFPT Γ-point phonons, permittivity and Born charges with their ground state (36 atoms, 24 k-points, further k-points of its own for the field's response): 7.5 min on 16 vCPUs (Intel Xeon).", "pydefect, finite-size charge corrections, 28 runs: 2 to 4 s each on 4 vCPUs, summing to 70 s.", "Its runs, timed or not, include those on the perfect crystal, and the semilocal search for the defect's structures."]}}